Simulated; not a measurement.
{"formula": "Sc6NbAl5", "space_group": "Immm", "property": "Bader charges", "method": {"name": "r²SCAN, with Bader's analysis of the density", "program": "our DFT code", "known_error": "In our tests on over 100 crystals, our DFT code's and VASP's mean charges of an element differed by 0.01 e in the median, and by about 0.3 e at most, in perchlorates, where our DFT code's match a calculation with all the electrons."}, "notes": ["Sites are numbered by element in the order of the structure's list, and are given only where an element's atoms differ by 0.05 e or more.", "A Bader charge is not an oxidation state: in a salt it's usually smaller, and in an alloy it also counts how the atoms share the space.", "Our own script averages the atoms' charges, and gives any maximum of the density on a bond between two like atoms of a non-metal or metalloid to those atoms.", "Electrons between the atoms, as in an electride, count as an atom's unless the density has a maximum there.", "The remaining notes are on the crystal's structure and ground state.", "r²SCAN can give a metal moments that are too large, or that the real one lacks, and can choose the wrong order."], "caution": "The crystal's structure or ground state is in some doubt; see the notes after the results.", "structure": {"cell": {"a": 4.782, "b": 6.815, "c": 14.438}, "sites": [["Sc", "4g", 0, 0.2521, 0], ["Sc", "8l", 0, 0.2484, 0.3324], ["Nb", "2b", 0, 0.5, 0.5], ["Al", "2c", 0.5, 0.5, 0], ["Al", "4i", 0, 0, 0.1583], ["Al", "4j", 0.5, 0, 0.3336]], "relaxed_in": "r²SCAN", "starting_structure": "a calculated one from the Alexandria database"}, "values": {"mean_charges_e": {"Sc": 1.31, "Nb": -1.08, "Al": -1.36}, "charges_of_unlike_sites_e": {"Al1": -1.26, "Al2": -1.35, "Al3": -1.42}, "mean_basin_volumes_Å3": {"Sc": 12.5, "Nb": 27.4, "Al": 26.6}}, "ground_state": {"method": "r²SCAN", "program": "our DFT code", "energy_above_hull_meV_per_atom": 27, "magnetic_order": "antiferromagnetic", "kind_of_order_is_decided_in_this_method": false}, "notes_on_the_results": {"notes": ["The remaining notes are on the crystal's structure and ground state.", "The magnetic order is undecided, since the lowest states are too close to rank with confidence."]}, "run_times": {"this_property": ["Our DFT code, r²SCAN single point with Bader charges (24 atoms, 240 k-points, spin-polarised): 94 s on 16 vCPUs (AMD EPYC)."]}}